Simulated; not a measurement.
{"formula": "AgCd2GaS4", "space_group": "Pmn2_1", "property": "Raman spectrum", "method": {"name": "harmonic modes at Γ, from force constants, Born charges and Raman tensors by perturbation theory in r²SCAN, with Placzek's formula for a powder's areas at 532 nm and 300 K, off resonance", "program": "The DFT code, with our own scripts for the modes, their symmetries and their areas", "known_error": "In our tests on 40 insulators, half of 110 measured Raman lines were met within 1.4%, and nine in ten within 7%; the line of largest area was the one that is measured strongest in 8 of 10 crystals (whose spectra we took from memory), and no efficiency was set against a measured one."}, "notes": ["Strongest means of largest area. Widths aren't calculated, and a narrow line may stand taller.", "Only a few kinds of bond are examined in naming a mode's motion, so it may also stretch others.", "The remaining notes are on the crystal's structure and ground state.", "r²SCAN puts Cu's and Ag's filled d levels too high, so such a compound's gap is typically 0.6 to 1.1 eV too narrow, and can close."], "caution": "Some of these results are doubtful; see the notes after them.", "structure": {"cell": {"a": 8.178, "b": 6.926, "c": 6.631}, "sites": [["Ag", "2a", 0, 0.1596, 0], ["Cd", "4b", 0.2472, 0.3239, 0.496], ["Ga", "2a", 0, 0.8228, 0.4998], ["S", "2a", 0, 0.1338, 0.6146], ["S", "2a", 0, 0.8201, 0.1557], ["S", "4b", 0.2324, 0.6749, 0.6125]], "relaxed_in": "r²SCAN", "starting_structure": "a measured one from the Crystallography Open Database"}, "values": {"lines_allowed_by_symmetry": 45, "strongest_line_cm-1": 234, "strongest_line_percent_of_area": 19, "strongest_line_efficiency_1e-9_per_cm_per_sr": 330, "total_efficiency_1e-9_per_cm_per_sr": 1800, "lines": [{"frequency_cm-1": 36, "symmetry": "A2", "area_percent_of_strongest": null, "kinetic_energy_and_motion": "Ag 72%"}, {"frequency_cm-1": 40, "symmetry": "A1", "area_percent_of_strongest": null, "kinetic_energy_and_motion": "Ag 58%, Cd 27%"}, {"frequency_cm-1": 41, "symmetry": "A2", "area_percent_of_strongest": null, "kinetic_energy_and_motion": "Cd 84%, S 16%"}, {"frequency_cm-1": 42, "symmetry": "B1", "area_percent_of_strongest": null, "kinetic_energy_and_motion": "Ag 53%, Cd 36%"}, {"frequency_cm-1": 50, "symmetry": "B2", "area_percent_of_strongest": 4, "kinetic_energy_and_motion": "Ag 70%, Cd 20%"}, {"frequency_cm-1": 55, "symmetry": "A1", "area_percent_of_strongest": "<1", "kinetic_energy_and_motion": "Ag 48%, Cd 39%"}, {"frequency_cm-1": 61, "symmetry": "B2", "area_percent_of_strongest": 6, "kinetic_energy_and_motion": "Ag 71%"}, {"frequency_cm-1": 61, "symmetry": "A2", "area_percent_of_strongest": "<1", "kinetic_energy_and_motion": "Cd 88%"}, {"frequency_cm-1": 63, "symmetry": "B1", "area_percent_of_strongest": "<1", "kinetic_energy_and_motion": "Cd 88%"}, {"frequency_cm-1": 68, "symmetry": "A1", "area_percent_of_strongest": 22, "kinetic_energy_and_motion": "Ag 42%, Cd 26%, Ga 21%"}, {"frequency_cm-1": 75, "symmetry": "B2", "area_percent_of_strongest": 1, "kinetic_energy_and_motion": "Cd 60%, Ga 21%"}, {"frequency_cm-1": 77, "symmetry": "A2", "area_percent_of_strongest": "<1", "kinetic_energy_and_motion": "Cd 79%"}, {"frequency_cm-1": 84, "symmetry": "B1", "area_percent_of_strongest": "<1", "kinetic_energy_and_motion": "Cd 74%, Ga 16%"}, {"frequency_cm-1": 89, "symmetry": "A1", "area_percent_of_strongest": 6, "kinetic_energy_and_motion": "Cd 67%, Ga 20%"}, {"frequency_cm-1": 112, "symmetry": "B2", "area_percent_of_strongest": "<1", "kinetic_energy_and_motion": "Cd 76%, Ag 17%"}, {"frequency_cm-1": 126, "symmetry": "A2", "area_percent_of_strongest": 14, "kinetic_energy_and_motion": "Ga 47%, S 25%, Ag 22%"}, {"frequency_cm-1": 130, "symmetry": "B1", "area_percent_of_strongest": 12, "kinetic_energy_and_motion": "Ga 31%, Cd 25%, Ag 23%"}, {"frequency_cm-1": 145, "symmetry": "A1", "area_percent_of_strongest": 25, "kinetic_energy_and_motion": "Cd 34%, Ga 34%, S 17%"}, {"frequency_cm-1": 149, "symmetry": "B2", "area_percent_of_strongest": 3, "kinetic_energy_and_motion": "Ga 42%, Cd 35%, S 22%"}, {"frequency_cm-1": 156, "symmetry": "A1", "area_percent_of_strongest": 10, "kinetic_energy_and_motion": "Ga 46%, Cd 30%, S 17%"}, {"frequency_cm-1": 157, "symmetry": "B2", "area_percent_of_strongest": 2, "kinetic_energy_and_motion": "Ga 45%, Cd 26%, S 19%"}, {"frequency_cm-1": 213, "symmetry": "A1", "area_percent_of_strongest": 44, "kinetic_energy_and_motion": "S 82%"}, {"frequency_cm-1": 218, "symmetry": "B2", "area_percent_of_strongest": 26, "kinetic_energy_and_motion": "S 78%"}, {"frequency_cm-1": 219, "symmetry": "A2", "area_percent_of_strongest": 15, "kinetic_energy_and_motion": "S 89%"}, {"frequency_cm-1": 234, "symmetry": "A1", "area_percent_of_strongest": 100, "kinetic_energy_and_motion": "S 86%"}, {"frequency_cm-1": 237, "symmetry": "B1", "area_percent_of_strongest": 23, "kinetic_energy_and_motion": "S 80%"}, {"frequency_cm-1": 238, "symmetry": "B2", "area_percent_of_strongest": 39, "kinetic_energy_and_motion": "S 86%"}, {"frequency_cm-1": 245, "symmetry": "B2", "area_percent_of_strongest": 15, "kinetic_energy_and_motion": "S 89%"}, {"frequency_cm-1": 246, "symmetry": "A1", "area_percent_of_strongest": 78, "kinetic_energy_and_motion": "S 87%"}, {"frequency_cm-1": 248, "symmetry": "A2", "area_percent_of_strongest": "<1", "kinetic_energy_and_motion": "S 85%"}, {"frequency_cm-1": 263, "symmetry": "B1", "area_percent_of_strongest": 2, "kinetic_energy_and_motion": "S 83%"}, {"frequency_cm-1": 268, "symmetry": "B1", "area_percent_of_strongest": 1, "kinetic_energy_and_motion": "S 93%"}, {"frequency_cm-1": 270, "symmetry": "A1", "area_percent_of_strongest": 5, "kinetic_energy_and_motion": "S 84%"}, {"frequency_cm-1": 275, "symmetry": "B2", "area_percent_of_strongest": 2, "kinetic_energy_and_motion": "S 89%"}, {"frequency_cm-1": 276, "symmetry": "A2", "area_percent_of_strongest": 4, "kinetic_energy_and_motion": "S 88%"}, {"frequency_cm-1": 295, "symmetry": "B1", "area_percent_of_strongest": 2, "kinetic_energy_and_motion": "S 90%"}, {"frequency_cm-1": 308, "symmetry": "A2", "area_percent_of_strongest": "<1", "kinetic_energy_and_motion": "S 91%"}, {"frequency_cm-1": 332, "symmetry": "A1", "area_percent_of_strongest": 10, "kinetic_energy_and_motion": "S 77%, Ga 23%; stretches Ga–S"}, {"frequency_cm-1": 338, "symmetry": "B1", "area_percent_of_strongest": 6, "kinetic_energy_and_motion": "S 78%, Ga 21%; stretches Ga–S"}, {"frequency_cm-1": 339, "symmetry": "A1", "area_percent_of_strongest": 51, "kinetic_energy_and_motion": "S 99%; stretches Ga–S"}, {"frequency_cm-1": 341, "symmetry": "A2", "area_percent_of_strongest": "<1", "kinetic_energy_and_motion": "S 72%, Ga 28%; stretches Ga–S"}, {"frequency_cm-1": 342, "symmetry": "B2", "area_percent_of_strongest": 1, "kinetic_energy_and_motion": "S 93%; stretches Ga–S"}, {"frequency_cm-1": 344, "symmetry": "B2", "area_percent_of_strongest": "<1", "kinetic_energy_and_motion": "S 81%, Ga 18%; stretches Ga–S"}, {"frequency_cm-1": 348, "symmetry": "A1", "area_percent_of_strongest": "<1", "kinetic_energy_and_motion": "S 81%, Ga 18%; stretches Ga–S"}, {"frequency_cm-1": 348, "symmetry": "B2", "area_percent_of_strongest": "<1", "kinetic_energy_and_motion": "S 79%, Ga 21%; stretches Ga–S"}], "optical_modes_by_where_symmetry_allows_them": {"Raman": "10A2", "Raman and infrared": "13A1 + 9B1 + 13B2"}, "mean_electronic_permittivity": 5.71}, "ground_state": {"method": "r²SCAN", "program": "dft", "energy_above_hull_meV_per_atom": 0, "magnetic_order": "none"}, "notes_on_the_results": {"notes": ["Its lines under 50 cm⁻¹ aren't counted among the strongest, in the shares or in the efficiencies. They lie close to the laser's own line, and their areas go nearly as the inverse square of an unsure frequency. As calculated, and in percent of the strongest line above 50 cm⁻¹, those areas are 12 at 36, 31 at 40, 7 at 41 and under 1 at 42 cm⁻¹.", "The line at 246 cm⁻¹ is 78% as strong as the strongest, so the calculation's error could make them change places.", "In the vibration at 234 cm⁻¹, with the largest move of an atom taken as 0.1 Å, the first-order changes of length include 0.00 to +0.04 Å for Ga–S (2.28 Å long), −0.02 to +0.08 Å for Cd–S (2.53 to 2.55 Å long, and changing most at 2.55) and −0.09 to +0.03 Å for Ag–S (2.56 to 2.58 Å long).", "For the three strongest lines above 50 cm⁻¹, the sites with at least 15% of the kinetic energy are: S3 (64%) and S2 (21%) in the A1 line at 234 cm⁻¹; S1 (67%) and S3 (18%) in the A1 line at 246 cm⁻¹; S3 (35%), S2 (35%) and S1 (29%) in the A1 line at 339 cm⁻¹. An element's sites are numbered in the structure's order.", "With a least direct gap of only 1.59 eV in r²SCAN, the Raman strengths are rough, and in our test a gap of 1.2 eV gave ZnO the wrong strongest line. They grow fast as a gap narrows, so any error in the gap shows in them, and a laser of 2.33 eV that is near the real gap, or above it, gives other strengths, by resonance.", "Polar modes are given at their transverse frequencies, with only the Raman area that is scattered within about 15 cm⁻¹ of those. Their longitudinal and oblique waves scatter at other frequencies, up to 368 cm⁻¹, and are left out of the lines, the total and the shares.", "A separate calculation of its harmonic spectrum, by frozen waves, found no imaginary mode at its own wavevectors."]}, "run_times": {"this_property": ["r²SCAN DFPT Γ-point phonons, permittivity and Born charges with their ground state (16 atoms, 48 k-points, 180-point k-mesh for the density and further k-points of its own for the field's response): 3.2 min on 16 vCPUs (AMD EPYC).", "r²SCAN DFPT Raman tensors and χ⁽²⁾ with their ground state (16 atoms, 48 k-points, 336-point k-mesh for the density and further k-points of its own for the field's response): 24 s on one H100 GPU.", "Together these used 51 vCPU-minutes and 24 s of an H100."]}}